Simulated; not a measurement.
{"formula": "BaMgS2", "space_group": "P4/nmm", "property": "effective masses", "method": {"name": "r²SCAN+rVV10 without spin–orbit coupling or phonons, as the bare bands' conductivity masses, averaged over each edge's carriers at 300 K", "program": "The DFT code and BoltzTraP2 26.3.1", "known_error": "In our tests against HSE06 with spin–orbit coupling, r²SCAN's mean masses were 8% off for the electrons of 12 semiconductors and 13% off for the holes of nine, which were mostly too light."}, "notes": ["A carrier's mass is the harmonic mean over directions.", "The distance to the next band is the least at one k-point, among the states within 0.1 eV of the edge.", "Spin–orbit coupling splits a degenerate valence top, and can make the holes' density-of-states mass lighter.", "The remaining notes are on the crystal's structure and ground state.", "The gap in r²SCAN+rVV10 is typically 20 to 30% too narrow, by our tests."], "structure": {"origin_choice": 2, "cell": {"a": 4.725, "c": 9.09}, "sites": [["Ba", "2c", 0.25, 0.25, 0.31], ["Mg", "2c", 0.25, 0.25, 0.9104], ["S", "2a", 0.75, 0.25, 0], ["S", "2c", 0.25, 0.25, 0.6463]], "relaxed_in": "r²SCAN+rVV10", "starting_structure": "a calculated one from the Open Quantum Materials Database"}, "values": {"electron_mass_mₑ": 0.46, "electron_masses_by_direction_mₑ": {"in the ab plane": 0.4, "along c": 0.68}, "electron_density_of_states_mass_mₑ": 0.47, "effective_density_of_conduction_states_at_300_K_per_cm3": 8.1e+18, "conduction_bottom_at": "Γ", "distance_to_the_next_conduction_band_eV": 0.24, "hole_mass_mₑ": 0.63, "hole_masses_by_direction_mₑ": {"in the ab plane": 0.42, "along c": 34}, "hole_density_of_states_mass_mₑ": 3.7, "effective_density_of_valence_states_at_300_K_per_cm3": 1.8e+20, "valence_top_at": "A", "distance_to_the_next_valence_band_eV": 0.0}, "ground_state": {"method": "r²SCAN+rVV10", "program": "dft", "energy_above_hull_meV_per_atom": 54, "magnetic_order": "none"}, "notes_on_the_results": {"notes": ["Two bands meet at the valence top, to within 5 meV.", "The remaining notes are on the crystal's structure and ground state.", "Another structure of this formula, one from OQMD in space group Pmmn, lies 36 meV per atom below the crystal."]}, "run_times": {"this_property": ["r²SCAN+rVV10 single point with band energies, 2 runs (8 atoms, 75 k-points): 8 s (bands at 1 k-point) and 12 s (bands at 40 k-points) on 4 vCPUs (Intel Xeon).", "r²SCAN+rVV10 single point with band energies, 5 runs (8 atoms, 75 k-points): from 6 s (bands at 245 k-points) to 10 s (bands at 154 k-points) on 16 vCPUs (Intel Xeon), summing to 39 s.", "BoltzTraP2, band interpolation and Boltzmann transport (8 atoms, 4 bands, 650 irreducible k-points): 22 s on 4 vCPUs (Intel Xeon).", "Together these used 13 vCPU-minutes."]}}